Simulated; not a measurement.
{"subject": "A step of wet etching: the B–O bond of B(OH)F–OSi(OH)₃, attacked in water by H₃O⁺ (hydrolysis), with 3 further water molecules", "context": "The cluster is a free molecule that stands for one site of borosilicate glass, with no lattice to hold it. The etchant is met in acid baths. Clusters and etchants are crossed systematically, so this needn't be a workable etch, and one step's rate isn't a film's etch rate.", "cluster_smiles": "O[Si](O)(O)[O:2][B:1](O)F", "etchant_smiles": "[OH3+:3]", "numbered_atoms": "1 is the centre, 2 leaves it, and 3 or an atom like it attacks. Protons on N, O, S and halogens are free to move, so the names are of the starting forms.", "total_charge": 1, "method": {"search": "A learned potential (OrbMol-v2), with a correction for the solvent that we fitted to DFT, searched at random for the complexes, intermediates and saddles, with protons passing directly or by way of the other molecules. It kept only paths on which the named etchant breaks the named bond, though a water may bind the centre too, and which leave the cluster's other bonds whole. So an attack by another of the molecules, on another bond or on a capping group may be faster. Most of that search ran on a quicker network that we taught to copy the potential, which then refined the lowest. All structures are closed shells, so no path by way of radicals, or of the solid's own electrons and holes, was searched.", "structures_and_vibrations": "B3LYP-D4 in PySCF, in a C-PCM continuum of water with SMD's radii (but at least 2 Å for metals), then converged the lowest candidates, followed each saddle downhill to both its ends by relaxations in short steps, and gave the vibrations, by differences of its forces. Its basis is def2-SVP on H to F, and def2-TZVP on heavier atoms without the main groups' f functions, with diffuse functions on N, chalcogens and halogens. Every structure, vibration and energy here is from DFT or beyond. ", "energies": "Final energies are single points by PySCF, in the def2-TZVPD basis with density fitting, in SMD's continuum of water at 25 °C, with SMD18's radii for Br and I and at least 2 Å for each metal. Elements past Kr have def2's scalar-relativistic core potentials, and there is no other relativity, no spin–orbit coupling and no counterpoise correction. The second continuum is C-PCM, with 1.2 times the van der Waals radii (1.32 Å for H, and at least 2.4 Å for metals) and no surface tensions. The values in a vacuum are on the same structures. There most ions with two or more negative charges don't bind their last electrons, which only the basis holds in. CCSD(T) is a composite estimate of its basis limit in a vacuum, with ωB97M-V's solvation energy added: Hartree–Fock in quadruple zeta, MP2's correlation extrapolated from triple and quadruple zeta (both by PySCF), and Psi4's DLPNO-CCSD(T) less its local MP2 in triple zeta, with its normal cut-offs, but for a tight one on pairs and looser ones on triples. The bases are jun-cc-pV(n+d)Z for H, B to F and Al to Cl, cc-pwCVnZ for the d block, and aug-cc-pwCVnZ less its highest diffuse shell for the heavier p block, with core potentials from Cu on. The d block's outer cores and the heavier p block's d shells are correlated, and other cores are frozen. On 14 small reactions of ours, the local approximation was 0.014 eV (0.6% of their mean size) from canonical CCSD(T) on average, and at most 0.04 eV (3%), and bound every complex a little too weakly.", "charges_and_bond_orders": "Charges, Wiberg's bond orders (both in intrinsic atomic orbitals) and frontier levels are ωB97M-V's in SMD. Atoms are numbered by their lines in that point's own structure, and angles are in degrees.", "free_energies": "A free energy adds to each method's energy the zero-point and thermal terms of a rigid rotor and harmonic oscillator, with Grimme's free-rotor entropy for soft modes, at 1 mol/L. Each state is the lowest arrangement that was found for it, with no symmetry number or entropy of conformers, so values are for one bond. Changes of conformer and of hydrogen bonds, the moves of protons away from an intermediate's centre or within the reactants' and products' complexes, and a metal's uptake of water are all taken to be fast.", "barriers_and_rates": "The barrier is the largest rise in free energy along the path, from the separate reactants, their complex, or any intermediate that is reached before that rise's top. B3LYP-D4, with estimated thermal terms, judges which minima off the path are so reached. But where such a minimum seemed deep enough to raise the barrier, and its way in lay within about 30 kJ/mol of that top, ωB97M-V at 25 °C settles it for all methods. Every method's barrier is along the path that is lowest by ωB97M-V, which needn't be its own lowest. Rates are Eyring's, with no tunnelling or recrossing. The continuum is that of pure water at 25 °C at every temperature, which is a rough stand-in for a hot or concentrated bath, and its own entropy is counted in the energy. Bringing molecules together costs a gas's entropy here, so a barrier from the separate reactants probably grows too fast with temperature, by roughly 15 kJ/mol in 100 K, and these rates give no reliable activation energy."}, "known_errors": "These calculations missed their check against measurements, in every method. On 31 measured rates of molecules in water, ωB97M-V's barriers are 13 kJ/mol (17%) off on average, which is over a hundredfold in rate. It orders 49 of 53 clearly different pairs of molecules' rates rightly, but its differences are about as far off as the measured ones are large. Against 19 etch rates of Si, Ge and their compounds, each taken as one site's barrier, it's 27 kJ/mol (30%) off, and orders only 16 of 21 clear pairs rightly, so it doesn't predict selectivities. Its 22 activation energies are 30 kJ/mol (51%) too low on average. No molecule tested an oxidation, fluoride's attack on Si, or any bond of Si or Ge but Si–O, and nothing tested HfO₂, ZrO₂, a low-k film or any III–V compound but AlN. For four reactions of fluoroborates, ωB97M-V's barriers are 16 kJ/mol (17%) off on average. H₃O⁺ has to stay beside the bond, and one of its own few waters attacks, so its barrier is probably higher than in a bath. Water's own path also runs in such a bath, so a barrier above water's doesn't mean that this etchant slows the step. In our own tests, three new searches in place of the one, with an earlier and less thorough way of following them up, moved 102 barriers by 4 kJ/mol (6%) on average, 13 of them by over 10, and by at most 26. Converging and vibrating the structures again in a triple-zeta basis on every atom moved 21 smaller cases' barriers by 1.2 kJ/mol (1.4%) on average, and by at most 4. The forces leave out the grid's response. Adding it, on a finer grid, moved 34 structures' free energies by 0.3 kJ/mol on average (0.4% of a typical barrier), and by at most 3.", "separate_reactants": {"about": "The zero of every level is the cluster alone at 1 mol/L, and the etchant together with its waters at 1 mol/L, each in the continuum.", "cluster": {"centre": "B2", "centre's_charge": 1.08, "centre's_neighbours": [{"atoms": "B2–O4", "group": "O(Si), which leaves", "length_ang": 1.362, "bond_order": 0.97, "charge": -0.88, "hydrogen_bonds_accepted": 0}, {"atoms": "B2–O1", "group": "OH", "length_ang": 1.352, "bond_order": 1.04, "charge": -0.75, "hydrogen_bonds_accepted": 0, "angle_from_the_leaving_atom": 126}, {"atoms": "B2–F3", "group": "F", "length_ang": 1.349, "bond_order": 0.84, "charge": -0.45, "hydrogen_bonds_accepted": 0, "angle_from_the_leaving_atom": 117}], "highest_filled_eV": -11.726, "lowest_empty_eV": 0.464}, "etchant_with_its_waters": {"molecules": "H₃O⁺ + 3 H₂O", "highest_filled_eV": -12.24, "imaginary_modes_counted_as_real_per_cm": ["30i"]}}, "mechanism": "associative: the centre takes a new group, and the bond breaks afterwards", "lowest_path_found": [{"point": "the reactants' complex", "molecules": "BSiH₄O₅F + H₃O⁺ + 3 H₂O", "energy_without_thermal_terms_by_ωB97M-V_kJ_per_mol": -45.1, "centre": "B6", "centre's_charge": 1.05, "centre's_neighbours": [{"atoms": "B6–O5", "group": "O(Si), which leaves", "length_ang": 1.361, "bond_order": 0.97, "charge": -0.88, "hydrogen_bonds_accepted": 0}, {"atoms": "B6–O7", "group": "OH", "length_ang": 1.344, "bond_order": 1.08, "charge": -0.74, "hydrogen_bonds_accepted": 0, "angle_from_the_leaving_atom": 124}, {"atoms": "B6–F8", "group": "F", "length_ang": 1.356, "bond_order": 0.83, "charge": -0.45, "hydrogen_bonds_accepted": 0, "angle_from_the_leaving_atom": 119}]}, {"point": "saddle 1", "what": "Between the two ends of its descents, B6–O11 forms.", "unstable_mode_per_cm": "223i", "that_mode_mostly_changes": ["B6–O11"], "free_energy_at_25_C_kJ_per_mol": {"ωB97M-V": 46.5, "PBE0-D3(BJ)": 44.1, "r²SCAN-D4": 40.4, "LC-ωPBE-D3(BJ)": 50.5, "ωB97M-V in C-PCM": 54.1}, "energy_without_thermal_terms_by_ωB97M-V_kJ_per_mol": -32.3, "centre": "B6", "centre's_charge": 1.02, "centre's_neighbours": [{"atoms": "B6–O5", "group": "O(Si), which leaves", "length_ang": 1.371, "bond_order": 0.94, "charge": -0.87, "hydrogen_bonds_accepted": 0}, {"atoms": "B6–O7", "group": "OH", "length_ang": 1.393, "bond_order": 0.91, "charge": -0.72, "hydrogen_bonds_accepted": 1, "angle_from_the_leaving_atom": 120}, {"atoms": "B6–F8", "group": "F", "length_ang": 1.369, "bond_order": 0.81, "charge": -0.46, "hydrogen_bonds_accepted": 0, "angle_from_the_leaving_atom": 116}, {"atoms": "B6–O11", "group": "OH₂", "length_ang": 2.003, "bond_order": 0.27, "charge": -0.64, "hydrogen_bonds_accepted": 1, "angle_from_the_leaving_atom": 99}]}, {"point": "intermediate 1", "what": "an adduct", "molecules": "BSiH₆O₆F + H₃O⁺ + 2 H₂O", "free_energy_at_25_C_kJ_per_mol": {"ωB97M-V": 31.3, "PBE0-D3(BJ)": 26.4, "r²SCAN-D4": 23.8, "ωB97M-V in C-PCM": 40.9}, "energy_without_thermal_terms_by_ωB97M-V_kJ_per_mol": -52.0, "centre": "B6", "centre's_charge": 0.99, "centre's_neighbours": [{"atoms": "B6–O5", "group": "O(Si), which leaves", "length_ang": 1.415, "bond_order": 0.84, "charge": -0.89, "hydrogen_bonds_accepted": 0}, {"atoms": "B6–O7", "group": "OH", "length_ang": 1.445, "bond_order": 0.8, "charge": -0.74, "hydrogen_bonds_accepted": 1, "angle_from_the_leaving_atom": 113}, {"atoms": "B6–F8", "group": "F", "length_ang": 1.402, "bond_order": 0.75, "charge": -0.5, "hydrogen_bonds_accepted": 0, "angle_from_the_leaving_atom": 113}, {"atoms": "B6–O11", "group": "OH₂", "length_ang": 1.591, "bond_order": 0.55, "charge": -0.6, "hydrogen_bonds_accepted": 0, "angle_from_the_leaving_atom": 105}]}, {"point": "saddle 2", "what": "Between the two ends of its descents, H17 moves from O7 to O9 and H21 moves from O12 to O5.", "unstable_mode_per_cm": "523i", "that_mode_mostly_changes": ["O7–H17", "O9–H17"], "free_energy_at_25_C_kJ_per_mol": {"ωB97M-V": 51.1, "PBE0-D3(BJ)": 47.1, "r²SCAN-D4": 40.2, "LC-ωPBE-D3(BJ)": 49.0, "ωB97M-V in C-PCM": 64.0}, "energy_without_thermal_terms_by_ωB97M-V_kJ_per_mol": -17.0, "centre": "B6", "centre's_charge": 0.98, "centre's_neighbours": [{"atoms": "B6–O5", "group": "OH(Si), which leaves", "length_ang": 1.548, "bond_order": 0.6, "charge": -0.77, "hydrogen_bonds_accepted": 0}, {"atoms": "B6–O7", "group": "OH", "length_ang": 1.478, "bond_order": 0.73, "charge": -0.66, "hydrogen_bonds_accepted": 1, "angle_from_the_leaving_atom": 107}, {"atoms": "B6–F8", "group": "F", "length_ang": 1.398, "bond_order": 0.77, "charge": -0.49, "hydrogen_bonds_accepted": 0, "angle_from_the_leaving_atom": 108}, {"atoms": "B6–O10", "group": "OH", "length_ang": 1.428, "bond_order": 0.84, "charge": -0.76, "hydrogen_bonds_accepted": 1, "angle_from_the_leaving_atom": 106}], "other_changing_bonds": [{"atoms": "O5–H21", "length_ang": 1.069, "bond_order": 0.56}, {"atoms": "O7–H17", "length_ang": 1.237, "bond_order": 0.38}, {"atoms": "O9–H17", "length_ang": 1.183, "bond_order": 0.44}, {"atoms": "O12–H21", "length_ang": 1.418, "bond_order": 0.25}]}, {"point": "intermediate 2", "what": "an adduct", "molecules": "BSiH₆O₆F + H₃O⁺ + 2 H₂O", "free_energy_at_25_C_kJ_per_mol": {"ωB97M-V": 48.3, "PBE0-D3(BJ)": 43.4, "r²SCAN-D4": 39.9, "LC-ωPBE-D3(BJ)": 45.5, "ωB97M-V in C-PCM": 54.1}, "energy_without_thermal_terms_by_ωB97M-V_kJ_per_mol": -21.9, "centre": "B6", "centre's_charge": 0.98, "centre's_neighbours": [{"atoms": "B6–O5", "group": "OH(Si), which leaves", "length_ang": 1.598, "bond_order": 0.54, "charge": -0.8, "hydrogen_bonds_accepted": 0}, {"atoms": "B6–O7", "group": "OH", "length_ang": 1.45, "bond_order": 0.79, "charge": -0.73, "hydrogen_bonds_accepted": 1, "angle_from_the_leaving_atom": 108}, {"atoms": "B6–F8", "group": "F", "length_ang": 1.404, "bond_order": 0.75, "charge": -0.5, "hydrogen_bonds_accepted": 0, "angle_from_the_leaving_atom": 104}, {"atoms": "B6–O10", "group": "OH", "length_ang": 1.423, "bond_order": 0.86, "charge": -0.78, "hydrogen_bonds_accepted": 1, "angle_from_the_leaving_atom": 106}]}, {"point": "saddle 3", "what": "Between the two ends of its descents, B6–O5 breaks.", "unstable_mode_per_cm": "177i", "that_mode_mostly_changes": ["O5–B6"], "free_energy_at_25_C_kJ_per_mol": {"ωB97M-V": 58.6, "PBE0-D3(BJ)": 56.2, "r²SCAN-D4": 53.0, "LC-ωPBE-D3(BJ)": 61.0, "ωB97M-V in C-PCM": 65.3}, "energy_without_thermal_terms_by_ωB97M-V_kJ_per_mol": -18.4, "centre": "B6", "centre's_charge": 1.01, "centre's_neighbours": [{"atoms": "B6–O5", "group": "OH(Si), which leaves", "length_ang": 1.906, "bond_order": 0.31, "charge": -0.81, "hydrogen_bonds_accepted": 0}, {"atoms": "B6–O7", "group": "OH", "length_ang": 1.4, "bond_order": 0.89, "charge": -0.72, "hydrogen_bonds_accepted": 1, "angle_from_the_leaving_atom": 103}, {"atoms": "B6–F8", "group": "F", "length_ang": 1.37, "bond_order": 0.8, "charge": -0.47, "hydrogen_bonds_accepted": 0, "angle_from_the_leaving_atom": 96}, {"atoms": "B6–O10", "group": "OH", "length_ang": 1.39, "bond_order": 0.93, "charge": -0.75, "hydrogen_bonds_accepted": 1, "angle_from_the_leaving_atom": 102}]}, {"point": "the products' complex", "molecules": "SiH₄O₄ + BH₂O₂F + H₃O⁺ + 2 H₂O", "energy_without_thermal_terms_by_ωB97M-V_kJ_per_mol": -37.2, "centre": "B6", "centre's_charge": 1.07, "centre's_neighbours": [{"atoms": "B6–O5", "group": "OH(Si), which leaves", "length_ang": 3.54, "bond_order": 0, "charge": -0.88, "hydrogen_bonds_accepted": 1}, {"atoms": "B6–O7", "group": "OH", "length_ang": 1.361, "bond_order": 1.0, "charge": -0.74, "hydrogen_bonds_accepted": 1}, {"atoms": "B6–F8", "group": "F", "length_ang": 1.355, "bond_order": 0.82, "charge": -0.46, "hydrogen_bonds_accepted": 0}, {"atoms": "B6–O10", "group": "OH", "length_ang": 1.35, "bond_order": 1.06, "charge": -0.76, "hydrogen_bonds_accepted": 0}]}], "barrier": {"range_over_the_methods_kJ_per_mol": 12.3, "that_range_as_percent_of_ωB97M-V's_barrier": 21, "by_ωB97M-V_it_runs": "from the separate reactants to saddle 3", "its_parts_by_ωB97M-V_kJ_per_mol": {"energy_in_a_vacuum": -42.4, "the_continuum": 24.0, "zero_point_energy": 14.2, "thermal_enthalpy": -7.2, "minus_T_times_entropy": 69.9}, "the_same_rise_by_the_structures'_B3LYP-D4_kJ_per_mol": 51.1}, "rates": [{"celsius": 25, "barrier_by_ωB97M-V_kJ_per_mol": 58.6, "log10_of_the_rate_per_second_with_1_mol_per_L_of_etchant": {"ωB97M-V": 2.5, "PBE0-D3(BJ)": 3.0, "r²SCAN-D4": 3.5, "LC-ωPBE-D3(BJ)": 2.1, "ωB97M-V in C-PCM": 1.3}, "log10_of_the_dilute_rate_constant_from_the_separate_reactants_by_ωB97M-V_L_per_mol_s": 2.5}, {"celsius": 80, "barrier_by_ωB97M-V_kJ_per_mol": 70.9, "log10_of_the_rate_per_second_with_1_mol_per_L_of_etchant": {"ωB97M-V": 2.4, "PBE0-D3(BJ)": 2.7, "r²SCAN-D4": 3.2, "LC-ωPBE-D3(BJ)": 2.0, "ωB97M-V in C-PCM": 1.4}}, {"celsius": 160, "barrier_by_ωB97M-V_kJ_per_mol": 88.8, "log10_of_the_rate_per_second_with_1_mol_per_L_of_etchant": {"ωB97M-V": 2.2, "PBE0-D3(BJ)": 2.5, "r²SCAN-D4": 2.9, "LC-ωPBE-D3(BJ)": 2.0, "ωB97M-V in C-PCM": 1.4}}], "another_path": {"mechanism": "associative: the centre takes a new group, and the bond breaks afterwards", "points": ["the reactants' complex", "saddle 1", "intermediate 1", {"point": "saddle 4", "what": "Between the two ends of its descents, H21 moves from O11 to O5.", "unstable_mode_per_cm": "454i", "that_mode_mostly_changes": ["O5–H21", "O11–H21"], "free_energy_at_25_C_kJ_per_mol": {"ωB97M-V": 50.8, "PBE0-D3(BJ)": 47.9, "r²SCAN-D4": 42.5, "LC-ωPBE-D3(BJ)": 47.6, "ωB97M-V in C-PCM": 61.6}, "energy_without_thermal_terms_by_ωB97M-V_kJ_per_mol": -12.7, "centre": "B6", "centre's_charge": 0.99, "centre's_neighbours": [{"atoms": "B6–O5", "group": "O(Si), which leaves", "length_ang": 1.523, "bond_order": 0.65, "charge": -0.83, "hydrogen_bonds_accepted": 1}, {"atoms": "B6–O7", "group": "OH", "length_ang": 1.41, "bond_order": 0.9, "charge": -0.79, "hydrogen_bonds_accepted": 0, "angle_from_the_leaving_atom": 111}, {"atoms": "B6–F8", "group": "F", "length_ang": 1.396, "bond_order": 0.75, "charge": -0.5, "hydrogen_bonds_accepted": 0, "angle_from_the_leaving_atom": 109}, {"atoms": "B6–O10", "group": "OH₂", "length_ang": 1.526, "bond_order": 0.63, "charge": -0.62, "hydrogen_bonds_accepted": 0, "angle_from_the_leaving_atom": 108}], "other_changing_bonds": [{"atoms": "O5–H21", "length_ang": 1.225, "bond_order": 0.38}, {"atoms": "O11–H21", "length_ang": 1.192, "bond_order": 0.43}]}, {"point": "intermediate 3", "what": "an adduct", "molecules": "BSiH₇O₆F⁺ + 3 H₂O", "free_energy_at_25_C_kJ_per_mol": {"ωB97M-V": 42.0, "PBE0-D3(BJ)": 41.5, "r²SCAN-D4": 37.4, "LC-ωPBE-D3(BJ)": 41.4, "ωB97M-V in C-PCM": 51.2}, "energy_without_thermal_terms_by_ωB97M-V_kJ_per_mol": -26.5, "centre": "B6", "centre's_charge": 0.99, "centre's_neighbours": [{"atoms": "B6–O5", "group": "OH(Si), which leaves", "length_ang": 1.563, "bond_order": 0.58, "charge": -0.76, "hydrogen_bonds_accepted": 0}, {"atoms": "B6–O7", "group": "OH₂", "length_ang": 1.494, "bond_order": 0.67, "charge": -0.61, "hydrogen_bonds_accepted": 0, "angle_from_the_leaving_atom": 107}, {"atoms": "B6–F8", "group": "F", "length_ang": 1.398, "bond_order": 0.75, "charge": -0.48, "hydrogen_bonds_accepted": 0, "angle_from_the_leaving_atom": 104}, {"atoms": "B6–O10", "group": "OH", "length_ang": 1.4, "bond_order": 0.93, "charge": -0.78, "hydrogen_bonds_accepted": 0, "angle_from_the_leaving_atom": 111}]}, {"point": "saddle 5", "what": "Between the two ends of its descents, B6–O5 breaks and H16 moves from O7 to O11.", "unstable_mode_per_cm": "196i", "that_mode_mostly_changes": ["O5–B6"], "free_energy_at_25_C_kJ_per_mol": {"ωB97M-V": 61.1, "PBE0-D3(BJ)": 62.1, "r²SCAN-D4": 56.7, "LC-ωPBE-D3(BJ)": 65.1, "ωB97M-V in C-PCM": 72.7}, "energy_without_thermal_terms_by_ωB97M-V_kJ_per_mol": -9.7, "centre": "B6", "centre's_charge": 1.01, "centre's_neighbours": [{"atoms": "B6–O5", "group": "OH(Si), which leaves", "length_ang": 1.964, "bond_order": 0.28, "charge": -0.82, "hydrogen_bonds_accepted": 0}, {"atoms": "B6–O7", "group": "OH", "length_ang": 1.4, "bond_order": 0.88, "charge": -0.7, "hydrogen_bonds_accepted": 1, "angle_from_the_leaving_atom": 101}, {"atoms": "B6–F8", "group": "F", "length_ang": 1.372, "bond_order": 0.8, "charge": -0.47, "hydrogen_bonds_accepted": 0, "angle_from_the_leaving_atom": 96}, {"atoms": "B6–O10", "group": "OH", "length_ang": 1.376, "bond_order": 0.98, "charge": -0.76, "hydrogen_bonds_accepted": 0, "angle_from_the_leaving_atom": 102}], "other_changing_bonds": [{"atoms": "O7–H16", "length_ang": 1.427, "bond_order": 0.23}, {"atoms": "O11–H16", "length_ang": 1.063, "bond_order": 0.58}]}, "the products' complex"], "barrier_at_25_C_kJ_per_mol": {"ωB97M-V": 61.1, "PBE0-D3(BJ)": 62.1, "r²SCAN-D4": 56.7, "LC-ωPBE-D3(BJ)": 65.1, "ωB97M-V in C-PCM": 72.7}}, "other_minima": [{"point": "intermediate 4", "what": "an adduct", "molecules": "BSiH₇O₆F⁺ + 3 H₂O", "free_energy_at_25_C_kJ_per_mol": {"ωB97M-V": 26.6, "PBE0-D3(BJ)": 23.4, "r²SCAN-D4": 20.2, "LC-ωPBE-D3(BJ)": 24.8, "ωB97M-V in C-PCM": 38.1}, "energy_without_thermal_terms_by_ωB97M-V_kJ_per_mol": -53.0, "centre": "B6", "centre's_charge": 1.0, "centre's_neighbours": [{"atoms": "B6–O5", "group": "O(Si), which leaves", "length_ang": 1.41, "bond_order": 0.86, "charge": -0.89, "hydrogen_bonds_accepted": 0}, {"atoms": "B6–O7", "group": "OH₂", "length_ang": 1.514, "bond_order": 0.65, "charge": -0.6, "hydrogen_bonds_accepted": 0, "angle_from_the_leaving_atom": 108}, {"atoms": "B6–F8", "group": "F", "length_ang": 1.392, "bond_order": 0.76, "charge": -0.49, "hydrogen_bonds_accepted": 0, "angle_from_the_leaving_atom": 113}, {"atoms": "B6–O11", "group": "OH₂", "length_ang": 1.519, "bond_order": 0.64, "charge": -0.62, "hydrogen_bonds_accepted": 0, "angle_from_the_leaving_atom": 114}]}], "net_reaction": {"about": "That bond's reaction with the neutral reagent, between separate molecules in the continuum with no explicit water, each at 1 mol/L but for water, which is pure. Against eight measured equilibria, ωB97M-V's net reactions are 28 kJ/mol (109%) too favourable for the four in which HF replaces a borate's OH, and 6 (47%) off on average for the rest.", "smiles": "O + OB(F)O[Si](O)(O)O >> OB(O)F + O[Si](O)(O)O", "free_energy_at_25_C_kJ_per_mol": {"ωB97M-V": -10.8, "PBE0-D3(BJ)": -11.1, "r²SCAN-D4": -11.1, "LC-ωPBE-D3(BJ)": -11.0, "CCSD(T)": -9.3, "ωB97M-V in C-PCM": -7.7}, "energy_without_thermal_terms_by_ωB97M-V_kJ_per_mol": 4.3}, "other_saddles_or_held_points": {"about": "These are the structures' own B3LYP-D4 energies, with no thermal terms, above the reactants' complex. None is on the paths above.", "list": [{"between": ["intermediate 1", "an adduct"], "is_a_saddle": true, "energy_kJ_per_mol": 0.8, "changing_bonds_ang": ["O–H 1.26", "O–H 1.16"]}, {"between": ["the reactants' complex", "intermediate 4"], "is_a_saddle": true, "energy_kJ_per_mol": 33.9, "changing_bonds_ang": ["B–O 2.04", "O–H 1.52", "O–H 1.04"]}, {"between": ["the products' complex", "intermediate 1"], "is_a_saddle": true, "energy_kJ_per_mol": 42.8, "changing_bonds_ang": ["O–B 1.95", "O–H 1.02", "O–H 1.44", "O–H 1.54", "O–H 1.06"]}]}, "starts_in_the_search": 9970, "series": ["B–OSi(OH)₃, with OH or F on the centre, in which what changes is the number of F groups on the centre", "B(OH)F–OSi(OH)₃ with each etchant"], "structures_ang": {"the separate cluster": ["O 2.214 0.221 0.915", "B 1.408 1.236 0.529", "F 1.891 2.487 0.670", "O 0.155 1.106 0.010", "Si -0.837 -0.156 -0.343", "O -2.262 -0.012 0.423", "O 0.053 -1.451 0.114", "O -1.266 -0.151 -1.909", "H 1.799 -0.653 0.785", "H -2.289 -0.008 1.391", "H -0.277 -2.356 0.008", "H -0.589 -0.264 -2.593"], "the reactants' complex": ["O 0.148 -1.634 -1.749", "Si 0.479 -2.012 -0.182", "O 1.972 -1.613 0.287", "O 0.373 -3.608 0.120", "O -0.627 -1.129 0.643", "B -1.982 -1.007 0.687", "O -2.625 0.018 1.273", "F -2.745 -1.974 0.118", "O 2.677 0.992 -0.123", "O 0.323 2.136 -0.307", "O -0.851 1.947 2.029", "O -0.955 0.870 -2.088", "H 0.693 -2.001 -2.463", "H 2.276 -0.681 0.159", "H -0.437 -4.084 -0.119", "H -2.015 0.717 1.617", "H 3.206 1.105 -0.931", "H 1.238 1.710 -0.240", "H -1.907 0.811 -1.909", "H -0.235 1.610 -1.013", "H -0.123 2.064 0.598", "H -1.233 2.786 2.335", "H -0.246 1.665 2.735", "H 3.217 1.373 0.591", "H -0.622 -0.058 -2.068"], "saddle 1": ["O -0.514 2.356 -0.594", "Si -1.551 1.156 -0.163", "O -3.005 1.867 0.043", "O -1.607 0.096 -1.387", "O -1.102 0.446 1.227", "B -0.079 -0.035 2.003", "O 1.243 0.168 1.613", "F -0.320 -0.109 3.348", "O 0.097 -2.007 -1.139", "O 1.666 1.735 -2.120", "O -0.280 -1.986 1.598", "O 2.081 -0.383 -0.808", "H -0.375 3.106 0.005", "H -3.752 1.340 0.363", "H -1.017 -0.697 -1.381", "H 1.891 -0.043 2.304", "H 1.406 1.580 -3.042", "H -0.061 -2.234 -0.193", "H 0.094 -2.837 -1.641", "H 0.854 2.065 -1.664", "H 1.382 -1.072 -1.067", "H 0.348 -2.537 2.098", "H -1.162 -2.309 1.855", "H 1.930 0.466 -1.396", "H 1.832 -0.132 0.138"], "intermediate 1": ["O -1.055 -1.459 1.544", "Si -0.018 -0.235 1.891", "O 1.445 -0.707 1.306", "O -0.026 -0.076 3.516", "O -0.361 1.159 1.185", "B -0.811 1.864 0.044", "O -1.554 1.038 -0.881", "F -1.510 3.034 0.369", "O -0.174 -0.730 -2.104", "O 2.025 0.332 -1.130", "O 0.508 2.404 -0.663", "O -0.604 -2.857 -0.786", "H -1.963 -1.437 1.884", "H 1.857 -1.518 1.641", "H 0.427 0.681 3.918", "H -2.077 1.562 -1.507", "H 0.757 -0.432 -1.872", "H -0.781 -0.030 -1.651", "H -0.346 -1.629 -1.614", "H 2.932 0.373 -1.471", "H 2.053 -0.102 -0.242", "H 0.341 2.918 -1.473", "H 1.169 1.671 -0.899", "H -1.383 -3.347 -1.093", "H -0.852 -2.477 0.090"], "saddle 2": ["O -2.210 1.713 -1.355", "Si -0.724 1.854 -0.716", "O 0.524 1.620 -1.714", "O -0.530 3.343 -0.111", "O -0.614 0.724 0.545", "B -1.310 -0.659 0.585", "O -0.451 -1.558 1.383", "F -2.542 -0.504 1.227", "O 1.833 -1.662 0.601", "O -1.403 -1.080 -0.776", "O 1.109 -1.035 -1.830", "O 1.393 0.891 2.002", "H -2.493 0.826 -1.632", "H 0.840 0.694 -1.869", "H -1.235 3.751 0.415", "H -0.490 -1.398 2.341", "H 0.726 -1.662 1.020", "H 1.732 -1.483 -0.388", "H 2.239 -2.540 0.705", "H -2.028 -1.809 -0.902", "H 0.233 0.817 1.190", "H 0.165 -1.271 -1.652", "H 1.372 -1.501 -2.639", "H 1.870 1.731 1.897", "H 1.997 0.199 1.673"], "intermediate 2": ["O -1.279 1.084 -1.212", "Si -1.787 0.694 0.299", "O -2.871 -0.500 0.161", "O -2.400 1.933 1.147", "O -0.400 0.132 1.033", "B 0.806 1.053 1.536", "O 1.938 0.811 0.663", "F 1.050 0.605 2.843", "O 1.240 0.424 -1.737", "O 0.336 2.395 1.489", "O 0.303 -2.197 0.730", "O 1.132 -2.178 -1.885", "H -1.884 1.469 -1.866", "H -3.379 -0.797 0.932", "H -1.708 2.545 1.468", "H 2.484 0.068 0.962", "H 1.227 -0.583 -1.865", "H 0.281 0.713 -1.700", "H 1.603 0.594 -0.772", "H 0.791 2.928 0.822", "H -0.119 -0.919 0.910", "H -0.417 -2.832 0.874", "H 0.579 -2.299 -0.216", "H 1.973 -2.626 -2.076", "H 0.501 -2.518 -2.541"], "saddle 3": ["O -0.969 -2.457 0.896", "Si 0.444 -1.738 0.545", "O 1.706 -2.414 1.322", "O 0.820 -1.819 -1.045", "O 0.230 -0.142 0.922", "B -1.383 0.743 1.423", "O -1.923 1.120 0.187", "F -0.789 1.772 2.104", "O 0.149 -0.038 -3.032", "O -2.056 -0.241 2.138", "O -0.218 1.985 -1.575", "O 1.866 1.767 0.041", "H -1.614 -1.890 1.372", "H 1.631 -2.620 2.267", "H 1.393 -2.530 -1.371", "H -2.519 0.457 -0.194", "H 0.919 0.527 0.650", "H 0.358 -0.741 -2.371", "H -0.658 -0.333 -3.484", "H -0.937 1.701 -0.916", "H -1.767 -0.310 3.061", "H -0.091 1.171 -2.222", "H 0.624 2.031 -1.029", "H 2.717 1.514 -0.354", "H 2.065 2.485 0.664"], "the products' complex": ["O -0.080 -0.588 -3.377", "Si -0.264 0.078 -1.906", "O 0.992 -0.063 -0.879", "O -1.522 -0.715 -1.204", "O -0.460 1.702 -1.970", "B 0.537 2.776 1.253", "O 0.943 1.484 1.386", "F 0.588 3.529 2.378", "O 1.467 -2.503 0.247", "O 0.084 3.388 0.137", "O -0.628 -0.314 2.846", "O -0.988 -2.029 1.043", "H 0.524 -0.190 -4.024", "H 1.255 -0.954 -0.538", "H -2.307 -0.964 -1.718", "H 0.982 0.954 0.553", "H 1.622 -3.272 -0.327", "H 2.160 -2.540 0.928", "H -1.092 2.101 -2.589", "H -0.046 2.806 -0.647", "H -0.882 -1.311 1.803", "H -0.080 0.392 2.432", "H -1.444 0.124 3.137", "H -1.307 -1.550 0.221", "H -0.055 -2.340 0.815"], "saddle 4": ["O 0.992 -2.775 -0.702", "Si 1.021 -1.199 -0.314", "O 2.016 -0.436 -1.362", "O 1.572 -0.932 1.181", "O -0.532 -0.609 -0.463", "B -1.083 0.796 -0.671", "O -2.442 0.854 -0.301", "F -0.903 1.165 -2.005", "O 2.027 2.336 -0.881", "O -0.235 1.766 0.148", "O -2.299 -2.253 -0.583", "O 0.197 0.960 2.608", "H 0.540 -3.416 -0.132", "H 1.907 -0.577 -2.316", "H 1.115 -0.293 1.779", "H -2.604 0.588 0.615", "H 2.690 2.642 -0.241", "H 2.298 1.425 -1.127", "H -0.572 0.662 3.122", "H -0.135 1.556 1.126", "H -1.431 -1.437 -0.541", "H -2.355 -2.630 -1.480", "H -3.150 -1.806 -0.420", "H 0.677 2.057 -0.237", "H 0.691 1.556 3.195"], "intermediate 3": ["O -1.767 -0.303 2.849", "Si -0.452 -0.605 1.949", "O 0.810 0.233 2.503", "O -0.263 -2.212 1.827", "O -0.704 -0.213 0.323", "B -0.832 1.204 -0.324", "O 0.460 1.495 -1.018", "F -0.957 2.070 0.766", "O 2.474 1.336 0.657", "O -1.851 1.221 -1.284", "O 0.870 -0.146 -2.897", "O -0.685 -1.990 -1.475", "H -1.905 0.584 3.217", "H 1.486 0.600 1.881", "H -0.193 -2.762 2.622", "H 0.645 0.870 -1.831", "H 3.209 0.782 0.346", "H 2.875 2.181 0.920", "H -0.287 -2.832 -1.197", "H 1.270 1.478 -0.416", "H -2.715 0.988 -0.916", "H 0.471 0.122 -3.741", "H 0.332 -0.905 -2.579", "H -0.720 -0.981 -0.382", "H -1.573 -2.213 -1.801"], "saddle 5": ["O -1.701 -0.364 2.982", "Si -0.451 -0.583 1.953", "O 0.698 0.397 2.535", "O -0.026 -2.159 1.824", "O -0.832 -0.171 0.398", "B -0.732 1.561 -0.522", "O 0.552 1.498 -1.076", "F -0.889 2.333 0.601", "O 2.483 1.515 0.810", "O -1.763 1.456 -1.427", "O 0.927 -0.407 -2.632", "O -0.810 -2.006 -1.584", "H -2.470 -0.949 2.910", "H 1.390 0.767 1.934", "H 0.159 -2.670 2.626", "H 0.792 0.440 -2.003", "H 3.275 0.996 0.592", "H 2.813 2.384 1.092", "H -0.499 -2.897 -1.350", "H 1.289 1.559 -0.415", "H -2.636 1.585 -1.029", "H 0.703 -0.158 -3.547", "H 0.251 -1.102 -2.318", "H -0.880 -0.891 -0.284", "H -1.642 -2.133 -2.070"], "intermediate 4": ["O -1.223 -2.195 -0.651", "Si -1.089 -0.686 -1.246", "O -2.157 -0.498 -2.460", "O 0.406 -0.385 -1.895", "O -1.267 0.427 -0.092", "B -0.698 0.967 1.080", "O -0.027 2.278 0.726", "F -1.637 1.209 2.079", "O 1.131 2.289 -1.477", "O -0.528 -2.325 2.043", "O 0.382 0.100 1.702", "O 2.385 -0.288 0.182", "H -0.985 -2.348 0.293", "H -3.062 -0.830 -2.353", "H 0.690 -0.882 -2.679", "H 0.519 2.682 1.423", "H 0.481 2.323 -0.209", "H 0.723 2.912 -2.100", "H 0.945 1.391 -1.832", "H 0.123 -2.991 2.318", "H -1.275 -2.421 2.658", "H 1.239 -0.019 1.134", "H 0.056 -0.826 1.948", "H 1.916 -0.375 -0.675", "H 2.952 0.494 0.084"]}, "run_times": ["search by a learned potential (OrbMol-v2) plus a model of solvation (25 atoms): 720 s on 32 vCPUs (Intel Xeon).", "convergence of saddles, with the descents to their ends, by B3LYP-D4 in C-PCM water, in PySCF, 10 runs (25 atoms): 161 to 4,477 s each on 8 vCPUs (AMD EPYC).", "relaxation of the lowest candidates by B3LYP-D4 in C-PCM water, in PySCF, 7 runs (25 atoms): 140 to 577 s each on 8 vCPUs (AMD EPYC, Intel Xeon).", "vibrations by B3LYP-D4 in C-PCM water, in PySCF, 11 runs (25 atoms): 560 to 1,082 s each on 16 vCPUs (AMD EPYC, Intel Xeon).", "search by a learned potential (OrbMol-v2) plus a model of solvation, 2 runs (12 to 13 atoms): 67 to 310 s each on 16 vCPUs (AMD EPYC).", "relaxation of the lowest candidates by B3LYP-D4 in C-PCM water, in PySCF, 5 runs (3 to 13 atoms): 17 to 188 s each on 4 vCPUs (AMD EPYC).", "vibrations by B3LYP-D4 in C-PCM water, in PySCF, 5 runs (3 to 13 atoms): 7 to 260 s each on 4 vCPUs (AMD EPYC, Intel Xeon).", "search by a learned potential (OrbMol-v2) plus a model of solvation, 3 runs (3 to 9 atoms): 10 to 208 s each on 4 vCPUs (AMD EPYC).", "def2-TZVPD single points in PySCF, in four functionals in SMD water, and in ωB97M-V also in C-PCM and a vacuum, 16 runs (3 to 25 atoms): 18 to 1,252 s each on 4 vCPUs (AMD EPYC, Intel Xeon)."]}